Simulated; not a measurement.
{"formula": "Cu2(OH)3Cl", "space_group": "P2_1/m", "property": "lattice thermal conductivity", "of": {"temperature_K": 300}, "method": {"name": "the phonons' Boltzmann equation with three-phonon, four-phonon and isotope scattering but none by spins, and wave-like tunnelling between branches, on forces from r²SCAN+rVV10", "program": "The DFT code, and phono3py 4.13, with our own scripts for the force constants, the four-phonon rates and the isotopes' scattering", "known_error": "In our test of r²SCAN+rVV10 near 300 K on 14 crystals of layers or chains, and none of molecules, it was typically a factor of 1.4 from the measured value, and mostly too high. None of those was a metal or a magnet, or held hydrogen. Our first tests had four-phonon rates from the quartic constants alone. With this record's method, on r²SCAN's or r²SCAN+rVV10's forces from the DFT code, 68 crystals' conductivities near 300 K lay a median of 12% above their measured values, and missed them by a factor of 1.3 on average. Most of those have no molecular ion."}, "notes": ["The crystal is taken as perfectly ordered, and any mixing of its elements on one kind of site, as in a solid solution, would usually lower the conductivity, and greatly if their masses differ widely.", "The conductivity is a mean over directions, for the perfect lattice as it is at 0 K, whether or not that survives to this temperature.", "The force constants were fitted to the forces in 40 randomly displaced supercells, with Born charges found by perturbation theory with PBEsol+U, on the crystal as relaxed in that, with a U of 7 eV on Cu.", "Across weak bonds the value is the least sure: in three layered crystals, other random supercells moved it by 11 to 24%, and the ratio of the best direction to the worst by up to 37%.", "The forces are those of the antiferromagnetic state that was calculated, at 0 K. Heat that the spins carry is left out, and so is their scattering of phonons. That scattering would lower the lattice's part, above all where the spins are disordered. In our test at 300 K, MnF₂, MnO and MnTe, and NiO and Fe₂O₃ with a U, came out at 0.7 to 1.4 times their measured conductivities, but Cr₂O₃ at 3.4 times.", "The strongest bonds set the cubic forces' share, which says little of a loosely held atom.", "The carriers' medians are weighted by the heat that each mode carries, and that of the free path needn't be the product of the other two. These medians follow whichever modes still carry the heat, so more scattering can raise them.", "The carriers' speed along a direction is only its part that way, and the figures that name no direction are of the mean.", "Branches are counted from the lowest at each wavevector.", "The phonons' mesh has 441 wavevectors, and a listed mode's share of the heat is that of all its equivalent wavevectors together. The modes nearest Γ also stand for the longer waves that the mesh misses, so their shares, and those of the lowest frequencies, depend on the mesh.", "Tunnelling between branches is in the conductivity, and is left out of the shares of the heat and of the medians.", "Hydrogen's zero-point motion is large, and its effect on the force constants is left out. In our test, r²SCAN gave LiH 1.5 times its measured conductivity, and NaH 3 times a pressed pellet's.", "An element's sites are numbered in the order in which the structure lists them.", "The heat capacity and the diffusivity too are the vibrations' alone.", "Wavevectors q are in the reciprocal axes of the conventional cell.", "The remaining notes are on the crystal's structure and ground state.", "Without a U, the gap in r²SCAN+rVV10 of a compound with moments on an open d shell can be several times too narrow.", "r²SCAN+rVV10 can choose the wrong magnetic order, or give one to a crystal that really has none."], "caution": "The crystal's structure or ground state is in some doubt; see the notes after the results.", "values": {"conductivity_W_per_m_K": 4.9, "conductivity_by_axis_W_per_m_K": {"a": 2.0, "b": 8.3, "c": 4.5}, "principal_conductivities_W_per_m_K": [2.0, 4.5, 8.3], "isotopically_pure_conductivity_W_per_m_K": 5.0, "conductivity_in_100_nm_grains_W_per_m_K": 3.7, "conductivity_by_axis_within_one_100_nm_grain_W_per_m_K": {"a": 1.4, "b": 6.5, "c": 3.3}, "frequency_below_which_heat_is_carried_in_100_nm_grains_cm-1": {"50%": 77, "90%": 205}, "percent_of_heat_by_the_lowest_three_branches_in_100_nm_grains": 55, "lattice_thermal_diffusivity_mm2_per_s": 2.0, "isochoric_heat_capacity_MJ_per_m3_K": 2.43, "heat_carriers": {"median_free_path_nm": 18, "median_speed_km_per_s": 2.5, "median_lifetime_ps": 7.0, "percent_of_heat_capacity_that_carries_half_the_heat": 1.6}, "heat_carriers_along_the_best_direction": {"median_speed_km_per_s": 2.4, "median_lifetime_ps": 5.2, "percent_of_heat_capacity_that_carries_half_the_heat": 1.7}, "heat_carriers_along_the_worst_direction": {"median_speed_km_per_s": 1.7, "median_lifetime_ps": 16, "percent_of_heat_capacity_that_carries_half_the_heat": 0.25}, "frequency_below_which_heat_is_carried_cm-1": {"50%": 61, "90%": 193}, "percent_of_heat_by_frequency_cm-1": {"0 to 50": 35, "50 to 75": 24, "75 to 100": 9, "100 to 125": 5, "125 to 150": 10, "150 to 175": 5, "175 to 200": 4, "200 to 225": 4, "over 225": 4}, "percent_of_heat_by_branch": {"1": 15, "2": 24, "3": 26, "4": 2, "5": 1, "6": 1, "7 to 54": 31}, "modes_that_carry_the_most_heat": [{"branch": 3, "at": "q = (0, 1/7, 0)", "equivalent_wavevectors": 2, "frequency_cm-1": 46, "speed_km_per_s": 5.7, "lifetime_ps": 31, "percent_of_heat": 4.0}, {"branch": 3, "at": "q = (0, 1/7, 1/9)", "equivalent_wavevectors": 4, "frequency_cm-1": 55, "speed_km_per_s": 5.3, "lifetime_ps": 22, "percent_of_heat": 4.0}, {"branch": 3, "at": "q = (1/7, 1/7, 0)", "equivalent_wavevectors": 4, "frequency_cm-1": 54, "speed_km_per_s": 4.8, "lifetime_ps": 12, "percent_of_heat": 1.9}, {"branch": 3, "at": "q = (0, 0, 1/9)", "equivalent_wavevectors": 2, "frequency_cm-1": 31, "speed_km_per_s": 4.7, "lifetime_ps": 27, "percent_of_heat": 1.9}, {"branch": 3, "at": "q = (1/7, 1/7, −1/9)", "equivalent_wavevectors": 4, "frequency_cm-1": 60, "speed_km_per_s": 4.7, "lifetime_ps": 14, "percent_of_heat": 1.8}, {"branch": 1, "at": "q = (1/7, 1/7, 0)", "equivalent_wavevectors": 4, "frequency_cm-1": 28, "speed_km_per_s": 2.6, "lifetime_ps": 33, "percent_of_heat": 1.6}, {"branch": 3, "at": "q = (1/7, 0, 0)", "equivalent_wavevectors": 2, "frequency_cm-1": 35, "speed_km_per_s": 4.0, "lifetime_ps": 22, "percent_of_heat": 1.6}, {"branch": 2, "at": "q = (0, 1/7, 1/9)", "equivalent_wavevectors": 4, "frequency_cm-1": 30, "speed_km_per_s": 2.9, "lifetime_ps": 27, "percent_of_heat": 1.5}], "heat_capacity_weighted_anharmonic_linewidth_percent_of_frequency": 2.2, "cubic_forces_at_classical_thermal_displacements_percent_of_harmonic": 20, "four_phonon_percent_of_heat_carrying_phonons_scattering": 9, "tunnelling_percent_of_conductivity": 5}, "structure": {"cell": {"a": 5.674, "b": 6.053, "c": 5.606, "beta": 93.36}, "sites": [["Cu", "2a", 0, 0, 0], ["Cu", "2e", 0.0134, 0.25, 0.4974], ["O", "2e", 0.8264, 0.25, 0.8759], ["O", "4f", 0.1428, 0.5056, 0.6843], ["H", "2e", 0.6671, 0.25, 0.9309], ["H", "4f", 0.3132, 0.5314, 0.6999], ["Cl", "2e", 0.3765, 0.25, 0.2103]], "relaxed_in": "r²SCAN+rVV10", "starting_structure": "a calculated one from the Materials Project"}, "ground_state": {"method": "r²SCAN+rVV10", "program": "dft", "energy_above_hull_meV_per_atom": 6, "magnetic_order": "antiferromagnetic"}, "notes_on_the_results": {"notes": ["The isotopes' scattering is by Tamura's formula, with each atom's density of modes from our own sum over 18,518 wavevectors, in place of phono3py's widths.", "The four-phonon rates are our own sum of the golden rule. Beside the quartic constants, their amplitude has the cubic ones in second order, which cancel much of the quartic term where stiff bonds swing.", "Resonances, which the three-phonon rates already count, are subtracted from the four-phonon ones, and a rate that then falls below zero is set to zero.", "The direction of the lowest principal value lies 4° from the normal to b and c.", "The conductivity would be 10% higher without four-phonon scattering, and 1% lower in the relaxation-time approximation.", "Our own correction for the longest sound waves, which phono3py's mesh samples poorly, gives 12% of the conductivity.", "The grains' walls are taken to scatter every phonon. The conductivity in grains includes 0.27 W/(m K) of tunnelling, which was calculated again with the walls' scattering added to the modes' widths. The values by axis within one grain include tunnelling.", "Tunnelling isn't calculated again for the mean values without four-phonon scattering and with one isotope of each element, but is held at 0.26 W/(m K).", "By the fitted force constants, the lowest optical mode at Γ is 90 cm⁻¹, with 70% of its kinetic energy on Cu (37% on Cu2 and 33% on Cu1) and 23% on Cl; and the lowest mode of the waves that double the cell, at q = (1/2, 0, 0), is 38 cm⁻¹, moving the atoms mostly along c, with 73% of its kinetic energy on Cu (37% on Cu2 and 36% on Cu1) and 21% on O (13% on O2). Under 40 cm⁻¹ the fit can be off by tens of cm⁻¹, and can hide a weak instability. A mode can be low because its atoms are heavy, so these shares needn't show which atom is held most loosely.", "A separate calculation of its harmonic spectrum, by frozen waves, found no imaginary mode at its own wavevectors.", "The remaining notes are on the crystal's structure and ground state.", "The crystal lies 6 meV per atom above another structure of this formula, one from the Materials Project in space group P2_1/c."]}, "run_times": {"this_property": ["Drawing of randomly displaced supercells: 3 s on 4 vCPUs (AMD EPYC).", "r²SCAN+rVV10 single point, 44 runs (spin-polarised): from 23 s (144 atoms, 4 k-points) to 3.3 min (180 atoms, 2×2×2 k-mesh) on 16 vCPUs, summing to 44 min.", "PBEsol+U single point, 2 runs (36 atoms, 24 k-points, spin-polarised): 13 to 15 s each on 4 vCPUs (AMD EPYC).", "PBEsol+U search for the lowest filling of the orbitals (36 atoms, 8 k-points, spin-polarised, light settings): 29 s on 4 vCPUs (AMD EPYC).", "PBEsol+U relaxation, 2 runs (36 atoms, spin-polarised): 16 s (24 k-points, 8 steps) and 18 s (120 k-points, 2 steps) on 16 vCPUs (AMD EPYC).", "PBEsol+U single point with band energies, 2 runs (36 atoms, 120 k-points, spin-polarised): 59 s (bands at 43 k-points) and 63 s (bands at 85 k-points) on 16 vCPUs (Intel Xeon).", "PBEsol+U DFPT permittivity and Born charges with their ground state (36 atoms, 48 k-points, further k-points of its own for the field's response, spin-polarised): 38 s on 16 vCPUs (AMD EPYC).", "phono3py and our own script, phonon Boltzmann transport with three-phonon scattering and randomly sampled four-phonon processes, after a fit of force constants to given forces (18 atoms, 441 three-phonon q-points): 28 min on 16 vCPUs (AMD EPYC).", "Together these used 20 vCPU-hours."]}}